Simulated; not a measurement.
{"formula": "CaAg(SeO3)2", "space_group": "C2/c", "property": "band gap", "method": {"name": "HSE06, without phonons or spin–orbit coupling", "program": "dft", "known_error": "We have no test on such magnets, and in our tests on 44 magnetic insulators of 3d metals HSE06 missed the measured gap by 0.7 eV on average."}, "notes": ["Whether the gap is direct is judged in the zone of the magnetic cell, which is twice as large as the crystal's primitive cell and folds its bands.", "The remaining notes are on the crystal's structure and ground state.", "r²SCAN can choose the wrong magnetic order, or give one to a crystal that really has none."], "structure": {"cell": {"a": 7.729, "b": 5.315, "c": 14.803, "beta": 91.59}, "sites": [["Ag", "4a", 0, 0, 0], ["Ca", "4e", 0, 0.0668, 0.25], ["Se", "8f", 0.1369, 0.4994, 0.1076], ["O", "8f", 0.0324, 0.2179, 0.621], ["O", "8f", 0.038, 0.2958, 0.4035], ["O", "8f", 0.202, 0.4295, 0.2128]], "relaxed_in": "r²SCAN", "starting_structure": "a calculated one from the Open Quantum Materials Database"}, "values": {"band_gap_eV": 2.21, "gap_type": "indirect", "least_direct_gap_eV": 2.25, "sizes_of_the_largest_moments_within_atomic_spheres_μB": {"Ag": 0.49, "O": 0.11}}, "ground_state": {"method": "r²SCAN", "program": "dft", "energy_above_hull_meV_per_atom": 64, "band_gap_eV": 0.9, "magnetic_order": "antiferromagnetic"}, "run_times": {"this_property": ["HSE06 single point with band energies (40 atoms, 18 k-points, bands at 7 k-points, spin-polarised): 97 s on 32 vCPUs (AMD EPYC)."]}}